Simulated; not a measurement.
{"title": "SiH₃CH₃(g) → SiH₃* + CH₃*, at whichever two nearby dimer atoms give the lowest path (bare Ge and bare Ge) on Ge(001)-2×1", "sort": "dissociative adsorption", "process": "epitaxy on Ge from the vapour, or its doping, pretreatment or contamination", "equation": "SiH₃CH₃(g) → SiH₃* + CH₃*", "surface": "Ge(001)-2×1: rows of dimers, eight to a cell. It is clean. The site is whichever two nearby dimer atoms give the lowest path (Ge and Ge), which are bare. In the equation, * marks a group on the surface.", "molecules": ["methylsilane"], "series": [{"series": "dissociative adsorption, as the reaction changes (crystal: Ge; face: (001)-2×1; cover of the other sites: none; at whichever two nearby dimer atoms give the lowest path (bare Ge and bare Ge))", "what_changes": "the reaction", "here": "SiH₃CH₃(g) → SiH₃* + CH₃*"}, {"series": "dissociative adsorption, as the crystal changes (reaction: SiH₃CH₃(g) → SiH₃* + CH₃*; face: (001)-2×1; cover of the other sites: none; site: whichever two nearby dimer atoms give the lowest path)", "what_changes": "the crystal", "here": "Ge, at whichever two nearby dimer atoms give the lowest path (bare Ge and bare Ge)"}], "method": {"slab": "The slab has 7 atomic layers, and was built at the bulk's r²SCAN+rVV10 lattice constants. Its lowest two layers are held, as is the underside's ending of H. The top's reconstruction and cover were chosen, and weren't tested against others. For this record DFT relaxed all but the 64 held atoms of the slab's 144 (Ge₁₁₂H₃₂), in a periodic cell of 16.00 by 16.00 Å at 90° (2.56 nm²) that is 27.5 Å high.", "dft": "Plane-wave PAW DFT in our DFT code, with a cutoff of 510 eV (around which the plane waves fade out), the single k-point (0.25, 0.25), Gaussian smearing of 0.02 eV and a dipole correction. Each gas is one molecule in a box, at the same cutoff. Structures were converged on r²SCAN+rVV10's own forces, to 0.03 eV/Å unless a doubt says otherwise, by our optimiser, in which a learned potential only chooses the next point. Each energy is then a single point with a search for lower electronic states, magnetic ones included. The values in HSE06-D3(BJ), rev-vdW-DF2 and RPBE are such single points on r²SCAN+rVV10's structures, and not those methods' own minima or saddles. RPBE has no dispersion term, so can put a state that dispersion binds, as it does a large adsorbed molecule, far too high.", "search": "Paths were searched with the potential PET-MAD (PET-MAD-S 1.6, learned from r²SCAN without spin), with D3(BJ) added. From 10 choices of reacting atoms it relaxed 112 poses with the bonds half made, tried to climb from 16 of them to saddles, and drove the bonds from 10 other starts, and found 12 paths, repeats included. The choices were of these sorts: the two halves go to the two atoms of one dimer; the two halves go to neighbouring atoms of two dimers in one row; the two halves go to facing atoms of two dimer rows; the two halves go to opposite ends of two neighbouring dimers. 5 of the lowest paths were then tried in DFT. The record gives one that runs downhill from the gas if there is one, and otherwise the lowest, preferring those without side reactions. Each saddle has a negative curvature in DFT, and was followed down on both sides. A lower path, or another reaction altogether, may exist. Any barrier between the gas and the path's start wasn't searched for in DFT.", "zero_point_terms": "They are harmonic, from the vibrations of 15 atoms at and around the reacting bonds, with all the others held. Each is for r²SCAN+rVV10's own states, and needn't suit a method whose value is between others.", "warnings": "The optimiser's points go through the program's interface for dynamics, which can warn of a trajectory's energy whenever the search jumps to an unrelated structure. A real change of electronic state at a given structure shows against its single point, and is then listed as a doubt."}, "known_errors": ["This sort of step missed our check against measurements. Against 3 measured activation energies of hydrides' and HCl's sticking on Si(001) and Ge(001), with zero-point terms added and the lowest of our mechanisms for each, r²SCAN+rVV10 was off by 0.33 eV on average (98% of their mean size), and too low in each. On the same structures the error was 0.26 eV (77%) in HSE06-D3(BJ), 0.21 eV (62%) in rev-vdW-DF2, 0.19 eV (57%) in RPBE. An apparent activation energy of sticking is only a rough measure of the saddle's energy from the gas.", "In 94 random steps of this kind, a second search with two to four times the tries found a path more than 0.1 eV lower, or one with no barrier, in 6, where barriers averaged 1.0 eV. Six slower ones hadn't ended, and neither search can find a mechanism that wasn't among its routes.", "On our structures, mostly of non-metals, VASP's single points repeated 133 of r²SCAN+rVV10's barriers to 0.008 eV on average (1% of their mean size), and 159 reaction energies to 0.012 eV (1%). A finer k-mesh moved such values by under 0.01 eV on average (under 1%), and by 0.17 eV at most.", "Energies are electronic ones, extrapolated to no smearing, with no zero-point, thermal or entropy terms and no spin–orbit coupling. They hold for this slab and coverage, and the slab's size wasn't varied for this case."], "doubts": ["Some of these results are doubtful; see the notes after them."], "reacting_bonds": {"site_and_mechanism": "the two halves go to neighbouring atoms of two dimers in one row", "bonds_to_form": ["Si145–Ge15", "C146–Ge11"], "bonds_to_break": ["Si145–C146"]}, "outcome": "One saddle was found on the path.", "values": [{"quantity": "barrier", "definition": "The energy of the saddle less that of the path's start.", "eV": {"r²SCAN+rVV10": 1.41, "HSE06-D3(BJ)": 1.41, "rev-vdW-DF2": 1.47, "RPBE": 1.54}, "agreement": "The slab's 3 methods with dispersion span 0.06 eV, or 4% of r²SCAN+rVV10's value.", "zero_point_term_to_add_eV": {"r²SCAN+rVV10": -0.02}}, {"quantity": "saddle's energy from the gas", "definition": "The energy of the saddle less that of the reactants apart. It's negative where the saddle lies below the gas's level.", "eV": {"r²SCAN+rVV10": 0.88, "HSE06-D3(BJ)": 0.78, "rev-vdW-DF2": 1.05, "RPBE": 1.72}, "agreement": "The slab's 3 methods with dispersion agree on the sign, and span 0.27 eV, or 31% of r²SCAN+rVV10's value. RPBE, without dispersion, has the same sign as r²SCAN+rVV10.", "zero_point_term_to_add_eV": {"r²SCAN+rVV10": 0.0}}, {"quantity": "reverse barrier", "definition": "The energy of the saddle less that of the path's end.", "eV": {"r²SCAN+rVV10": 2.09, "HSE06-D3(BJ)": 2.06, "rev-vdW-DF2": 1.94, "RPBE": 2.14}, "agreement": "The slab's 3 methods with dispersion span 0.15 eV, or 7% of r²SCAN+rVV10's value.", "zero_point_term_to_add_eV": {"r²SCAN+rVV10": -0.02}}, {"quantity": "largest rise", "definition": "Each method's own largest rise from one state to a later one, between the reactants and the products, among the states that it calculated. In r²SCAN+rVV10 it's from the path's start to the saddle.", "eV": {"r²SCAN+rVV10": 1.41, "HSE06-D3(BJ)": 1.41, "rev-vdW-DF2": 1.47, "RPBE": 1.72}, "agreement": "The slab's 3 methods with dispersion span 0.06 eV, or 4% of r²SCAN+rVV10's value.", "zero_point_term_to_add_eV": {"r²SCAN+rVV10": -0.02}}, {"quantity": "adsorption energy", "definition": "The energy of the path's start less that of the reactants apart. It's negative where the gas binds, before it reacts. Only places near the reacting sites were searched.", "eV": {"r²SCAN+rVV10": -0.52, "HSE06-D3(BJ)": -0.63, "rev-vdW-DF2": -0.42, "RPBE": 0.18}, "agreement": "The slab's 3 methods with dispersion agree on the sign, and span 0.21 eV, or 40% of r²SCAN+rVV10's value. RPBE, without dispersion, has the opposite sign to r²SCAN+rVV10.", "zero_point_term_to_add_eV": {"r²SCAN+rVV10": 0.02}}, {"quantity": "reaction energy", "definition": "The energy of the path's end less that of the reactants apart. It's negative where the step releases energy. The product is the minimum in which this path ends, and may not be the lowest.", "eV": {"r²SCAN+rVV10": -1.21, "HSE06-D3(BJ)": -1.28, "rev-vdW-DF2": -0.89, "RPBE": -0.42}, "agreement": "The slab's 3 methods with dispersion agree on the sign, and span 0.39 eV, or 32% of r²SCAN+rVV10's value. RPBE, without dispersion, has the same sign as r²SCAN+rVV10.", "zero_point_term_to_add_eV": {"r²SCAN+rVV10": 0.02}}, {"quantity": "reaction energy to the lowest product found", "definition": "The same equation's energy, to the lowest product of a separate search over sites and conformers, which a learned potential proposed and DFT relaxed. No path to that product was calculated. This case's series take this value. Its route or site, before it relaxed: the two halves go to the two atoms of one dimer. In it Ge11 is bonded to Si145, Ge23, Ge27 and Ge12; Ge12 is bonded to C146, Ge28, Ge24 and Ge11; Si145 is bonded to H150, H151, H152 and Ge11; C146 is bonded to H148, H147, H149 and Ge12.", "eV": {"r²SCAN+rVV10": -1.45, "HSE06-D3(BJ)": -1.55, "rev-vdW-DF2": -1.09, "RPBE": -0.63}, "agreement": "The slab's 3 methods with dispersion agree on the sign, and span 0.46 eV, or 32% of r²SCAN+rVV10's value. RPBE, without dispersion, has the same sign as r²SCAN+rVV10."}], "rate_constants": {"about": "log₁₀ of rates in s⁻¹ over one saddle at one site, by harmonic transition-state theory. Each takes its method's energies, and r²SCAN+rVV10's quantum vibrations of the atoms that the zero-point terms cover, with those under 50 cm⁻¹ raised to that. The spread is that of the methods with dispersion. It isn't the whole error, since tunnelling, other paths, anharmonic motion and the other atoms' entropy are left out. None is given where a barrier is too low for the theory, or from a molecule that the method binds by under 3kT. They haven't been checked against measurements, and aren't rates of growth or etching.", "tables": [{"of": "From the gas over the saddle. It's for a free site and an ideal gas at 1 Torr, and holds while adsorbed molecules mostly desorb again. None is given where they would mostly fill the site.", "rates": [{"celsius": 300, "log10_per_second": {"r²SCAN+rVV10": -7.2, "HSE06-D3(BJ)": -6.3, "rev-vdW-DF2": -8.6, "RPBE": -14.5}, "spread_in_decades": 2.3}, {"celsius": 400, "log10_per_second": {"r²SCAN+rVV10": -5.9, "HSE06-D3(BJ)": -5.2, "rev-vdW-DF2": -7.2, "RPBE": -12.2}, "spread_in_decades": 2.0}, {"celsius": 500, "log10_per_second": {"r²SCAN+rVV10": -5.0, "HSE06-D3(BJ)": -4.3, "rev-vdW-DF2": -6.1, "RPBE": -10.5}, "spread_in_decades": 1.8}]}, {"of": "From the path's start over the saddle. The molecule can desorb instead, so this doesn't rank gases by how readily they react.", "rates": [{"celsius": 300, "log10_per_second": {"r²SCAN+rVV10": -0.6, "HSE06-D3(BJ)": -0.6, "rev-vdW-DF2": -1.1, "RPBE": null}, "spread_in_decades": 0.5}, {"celsius": 400, "log10_per_second": {"r²SCAN+rVV10": 1.2, "HSE06-D3(BJ)": 1.2, "rev-vdW-DF2": 0.8, "RPBE": null}, "spread_in_decades": 0.4}, {"celsius": 500, "log10_per_second": {"r²SCAN+rVV10": 2.6, "HSE06-D3(BJ)": 2.6, "rev-vdW-DF2": 2.2, "RPBE": null}, "spread_in_decades": 0.4}]}, {"of": "Backwards from the path's end over the saddle.", "rates": [{"celsius": 300, "log10_per_second": {"r²SCAN+rVV10": -6.4, "HSE06-D3(BJ)": -6.1, "rev-vdW-DF2": -5.0, "RPBE": -6.8}, "spread_in_decades": 1.4}, {"celsius": 400, "log10_per_second": {"r²SCAN+rVV10": -3.7, "HSE06-D3(BJ)": -3.5, "rev-vdW-DF2": -2.5, "RPBE": -4.1}, "spread_in_decades": 1.2}, {"celsius": 500, "log10_per_second": {"r²SCAN+rVV10": -1.7, "HSE06-D3(BJ)": -1.5, "rev-vdW-DF2": -0.7, "RPBE": -2.0}, "spread_in_decades": 1.0}]}]}, "notes": ["HSE06-D3(BJ)'s values are less sure, since the program warned of the path's start (dispersion reference change)."], "states": {"about": "All of these are r²SCAN+rVV10's, unless a key names another method. An atom's number is its place in the cell, and a bonded neighbour is any atom within about 1.3 times the sum of the covalent radii, which at a saddle can be a mere contact. Energies count from the surface before the step, with any arriving gas far away. An imaginary wavenumber is from DFT's curvature along a direction that the optimiser's model gave, so its size is a lower limit. Stiff vibrations are the harmonic ones above 1300 cm⁻¹, of the atoms around the reacting bonds alone. Bader's charges are left out where their basins were doubtful, and on a slab with covalent bonds between like atoms, where their signs can mislead. Löwdin's are on another scale, and are too positive by the electrons that their orbitals miss, as their mean shows. A slab's gap and edges are those of the whole thin slab at its k-points, surface states and underside included, so they aren't the material's own. Those points omit Γ, so they can overstate even the slab's gap, and serve only to compare states. Where a molecule has no bound empty level, its LUMO is a state of its box. The dipole is the whole cell's, and is positive where its positive end is on top.", "in_order": [{"state": "the surface before the step", "is": "a minimum", "bonded_neighbours_Å": {"Ge11": "Ge27 2.44, Ge23 2.44, Ge12 2.53", "Ge15": "Ge27 2.53, Ge16 2.53, Ge31 2.53"}, "loewdin_charges_e": {"Ge11": 0.2, "Ge15": -0.09, "mean of all atoms": 0.03}, "gap_eV": {"r²SCAN+rVV10": 0.72, "HSE06-D3(BJ)": 1.07}, "band_edges_from_the_vacuum_eV": {"r²SCAN+rVV10": {"highest_filled": -5.14, "lowest_empty": -4.41}, "HSE06-D3(BJ)": {"highest_filled": -5.23, "lowest_empty": -4.15}}, "dipole_e_Å": -0.1}, {"state": "the arriving gas", "is": "a molecule of SiCH₆", "lengths_Å": {"Si145–C146": 1.87}, "stiff_vibrations_per_cm": [1457, 1458, 2216, 2217, 2221, 3039, 3117, 3118], "bonded_neighbours_Å": {"Si145": "H152 1.48, H151 1.48, H150 1.48, C146 1.87", "C146": "H148 1.09, H149 1.09, H147 1.09, Si145 1.87"}, "loewdin_charges_e": {"Si145": 0.74, "C146": -0.77, "mean of all atoms": 0.04}, "homo_lumo_gap_eV": {"r²SCAN+rVV10": 8.06, "HSE06-D3(BJ)": 8.33}}, {"state": "the path's start", "is": "a minimum", "energy_eV": -0.52, "lengths_Å": {"Si145–Ge15": 4.52, "C146–Ge11": 4.12, "Si145–C146": 1.85}, "stiff_vibrations_per_cm": [1435, 1439, 1869, 2229, 2247, 3020, 3099, 3115], "bonded_neighbours_Å": {"Ge11": "H150 1.93, Ge27 2.46, Ge23 2.47, Ge12 2.57", "Ge15": "Ge27 2.52, Ge16 2.52, Ge31 2.53", "Si145": "H151 1.48, H152 1.48, H150 1.54, C146 1.85", "C146": "H149 1.09, H147 1.09, H148 1.09, Si145 1.85"}, "loewdin_charges_e": {"Ge11": 0.18, "Ge15": -0.12, "Si145": 0.82, "C146": -0.75, "mean of all atoms": 0.03}, "gap_eV": {"r²SCAN+rVV10": 0.74, "HSE06-D3(BJ)": 1.09}, "dipole_e_Å": 0.21, "other_bonds_since_the_reactants": "Ge11–H150 formed"}, {"state": "the saddle", "is": "a saddle", "energy_eV": 0.88, "lengths_Å": {"Si145–Ge15": 2.73, "C146–Ge11": 2.25, "Si145–C146": 2.14}, "angles_deg": {"C146–Si145–Ge15": 143, "Si145–C146–Ge11": 82}, "imaginary_wavenumber_per_cm": 303, "stiff_vibrations_per_cm": [1400, 1436, 2097, 2191, 2193, 2908, 3029, 3129], "bonded_neighbours_Å": {"Ge11": "C146 2.25, Ge23 2.47, Ge27 2.50, Ge12 2.58, Si145 2.88", "Ge15": "Ge31 2.49, Ge16 2.52, Ge27 2.54, Si145 2.73", "Si145": "H151 1.48, H152 1.49, H150 1.49, C146 2.14, Ge15 2.73, Ge11 2.88", "C146": "H148 1.09, H149 1.09, H147 1.11, Si145 2.14, Ge11 2.25"}, "loewdin_charges_e": {"Ge11": 0.25, "Ge15": -0.11, "Si145": 0.67, "C146": -0.74, "mean of all atoms": 0.03}, "gap_eV": {"r²SCAN+rVV10": 0.73, "HSE06-D3(BJ)": 1.08}, "dipole_e_Å": 0.17}, {"state": "the path's end", "is": "a minimum", "energy_eV": -1.21, "lengths_Å": {"Si145–Ge15": 2.38, "C146–Ge11": 1.97, "Si145–C146": 4.19}, "stiff_vibrations_per_cm": [1449, 1451, 2200, 2212, 2213, 3025, 3121, 3123], "bonded_neighbours_Å": {"Ge11": "C146 1.97, Ge27 2.46, Ge23 2.47, Ge12 2.58", "Ge15": "Si145 2.38, Ge31 2.46, Ge27 2.46, Ge16 2.50", "Si145": "H150 1.49, H152 1.49, H151 1.49, Ge15 2.38", "C146": "H147 1.09, H149 1.09, H148 1.09, Ge11 1.97"}, "loewdin_charges_e": {"Ge11": 0.27, "Ge15": -0.03, "Si145": 0.44, "C146": -0.67, "mean of all atoms": 0.03}, "gap_eV": {"r²SCAN+rVV10": 0.72, "HSE06-D3(BJ)": 1.06}, "dipole_e_Å": 0.02}]}, "structures": {"about": "Positions in Å of the reacting groups and the atoms that hold them, with the vacuum along +z. The slab is periodic in its plane, so two bonded atoms may be printed a cell apart. The minima and saddles are r²SCAN+rVV10's.", "the path's start": "Ge11 8.95 8.00 15.02; Ge12 11.41 8.00 15.77; Ge15 8.62 11.98 15.73; Ge16 11.01 11.99 14.91; Ge23 8.10 5.87 14.12; Ge27 8.11 10.12 14.10; Ge31 8.09 13.86 14.14; Si145 6.94 8.18 17.52; C146 6.17 6.50 17.68; H147 5.18 6.60 18.12; H148 6.06 6.03 16.70; H149 6.79 5.85 18.30; H150 8.32 8.03 16.84; H151 6.18 9.13 16.68; H152 7.27 8.80 18.83", "the saddle": "Ge11 8.86 8.00 15.19; Ge12 11.37 8.00 15.78; Ge15 8.65 12.04 15.60; Ge16 11.07 12.00 14.91; Ge23 8.10 5.91 14.11; Ge27 8.13 10.10 14.04; Ge31 8.05 13.95 14.10; Si145 8.09 9.91 17.21; C146 7.87 7.79 17.20; H147 7.72 8.14 18.24; H148 6.89 7.42 16.88; H149 8.56 6.96 17.38; H150 9.55 9.88 16.89; H151 6.75 10.03 16.59; H152 7.98 10.30 18.64", "the path's end": "Ge11 8.79 7.97 15.41; Ge12 11.34 7.99 15.79; Ge15 8.72 11.98 15.28; Ge16 11.19 11.98 14.87; Ge23 8.12 5.96 14.14; Ge27 8.09 9.92 14.09; Ge31 8.06 14.00 14.04; Si145 8.20 12.16 17.59; C146 7.88 8.00 17.16; H147 8.23 8.84 17.75; H148 6.80 8.08 17.02; H149 8.10 7.07 17.69; H150 9.04 11.22 18.39; H151 6.77 11.83 17.81; H152 8.46 13.55 18.04"}, "notes_on_the_results": {"doubts": ["Another proposed path, which might be lower, came to nothing in DFT. It reacted in another way first."]}, "run_times": ["relaxations with the learned potential PET-MAD and D3(BJ) (144 atoms): 27 s on 8 vCPUs (AMD EPYC).", "r²SCAN+rVV10 relaxation in our DFT code, with the learned potential PET-MAD choosing the steps, 11 runs (144 to 154 atoms): 70 to 1,326 s each on 16 vCPUs (AMD EPYC, Intel Xeon).", "r²SCAN+rVV10 single point in our DFT code, with a search for lower electronic states, 12 runs (144 to 152 atoms): 153 to 1,205 s each on 16 vCPUs (AMD EPYC, AMD EPYC 9755, Intel Xeon, Intel Xeon 6975P-C, Intel Xeon Platinum 8488C).", "search for the step's paths with the learned potential PET-MAD and D3(BJ) (152 atoms): 2,404 s on 16 vCPUs (AMD EPYC).", "r²SCAN+rVV10 relaxation of a molecule in our DFT code, with the learned potential PET-MAD choosing the steps (8 atoms): 19 s on 8 vCPUs (AMD EPYC).", "r²SCAN+rVV10 single point of a molecule in our DFT code, with a search for lower electronic states (8 atoms): 18 s on 8 vCPUs (AMD EPYC).", "r²SCAN+rVV10 search for saddles and their ends in our DFT code, with the learned potential PET-MAD choosing the steps (152 atoms): 42,616 s on 16 vCPUs (Intel Xeon).", "rev-vdW-DF2 single point of a molecule in our DFT code, with a search for lower electronic states (8 atoms): 14 s on 8 vCPUs (AMD EPYC).", "RPBE single point of a molecule in our DFT code, with a search for lower electronic states (8 atoms): 9 s on 8 vCPUs (AMD EPYC).", "HSE06-D3(BJ) single point of a molecule in our DFT code, with a search for lower electronic states (8 atoms): 14 s on 8 vCPUs (AMD EPYC).", "rev-vdW-DF2 single point in our DFT code, with a search for lower electronic states, 2 runs (144 to 152 atoms): 159 to 216 s each on 16 vCPUs (AMD EPYC).", "RPBE single point in our DFT code, with a search for lower electronic states, 2 runs (144 to 152 atoms): 130 to 366 s each on 16 vCPUs (AMD EPYC, Intel Xeon).", "HSE06-D3(BJ) single point in our DFT code, with a search for lower electronic states (144 atoms): 44 s on one H200.", "rev-vdW-DF2 single points on 3 structures in our DFT code, with a search for lower electronic states (152 atoms): 2,014 s on 16 vCPUs (Intel Xeon).", "RPBE single points on 3 structures in our DFT code, with a search for lower electronic states (152 atoms): 530 s on 16 vCPUs (AMD EPYC).", "HSE06-D3(BJ) single points on 3 structures in our DFT code, with a search for lower electronic states (152 atoms): 132 s on one H100.", "r²SCAN+rVV10 force constants by finite differences in our DFT code, 4 runs (144 to 152 atoms): 954 to 2,617 s each on 16 vCPUs (AMD EPYC).", "r²SCAN+rVV10 force constants by finite differences in our DFT code (8 atoms): 98 s on 8 vCPUs (AMD EPYC).", "search for the lowest product with the learned potential PET-MAD and D3(BJ) (152 atoms): 457 s on 16 vCPUs (AMD EPYC).", "HSE06-D3(BJ) single point in our DFT code, with a search for lower electronic states (152 atoms): 43 s on one H100."]}